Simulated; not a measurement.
{"formula": "NiCuAuZn", "space_group": "F-43m", "property": "plasma frequency and Fermi velocity", "method": {"name": "r²SCAN", "program": "The DFT code and BoltzTraP2 26.3.1", "known_error": "In our tests on 28 metals, its plasma frequencies missed the measured ones by 13% in the median and were mostly too high, most of all in the magnets Fe and FeSn, at 1.7 and 2.6 times the measured."}, "notes": ["BoltzTraP2 interpolated the bands from 145 irreducible k-points. The sums over the Fermi surface are at 300 K, without spin–orbit coupling. The plasma frequency is Drude's, unscreened. All electrons are taken to have one mean free path λ, which isn't calculated. Correlations that make electrons heavier are left out."], "values": {"plasma_frequency_eV": 7.3, "rms_fermi_velocity_1e5_m_per_s": 8.15, "resistivity_times_mean_free_path_1e-16_ohm_m2": 7.53}, "structure": {"cell": {"a": 5.955}, "sites": [["Ni", "4a", 0, 0, 0], ["Cu", "4b", 0.5, 0.5, 0.5], ["Au", "4c", 0.25, 0.25, 0.25], ["Zn", "4d", 0.75, 0.75, 0.75]], "relaxed_in": "r²SCAN", "starting_structure": "a calculated one from the Open Quantum Materials Database"}, "ground_state": {"method": "r²SCAN", "program": "dft", "energy_above_hull_meV_per_atom": 85, "magnetic_order": "none"}, "notes_on_the_results": {"notes": ["On their own k-mesh, these sums have 0.40 states per eV and atom at the Fermi level."]}, "run_times": {"this_property": ["r²SCAN single point with band energies, 3 runs (4 atoms, 1,024 k-points): from 12 s (bands at 56 k-points) to 28 s (bands at 320 k-points) on 4 vCPUs (Intel Xeon), summing to 57 s.", "BoltzTraP2, band interpolation and Boltzmann transport, 2 runs (4 atoms, 3 bands): 5 s (56 irreducible k-points) and 6 s (145 irreducible k-points) on 4 vCPUs (AMD EPYC).", "Together these used 4.5 vCPU-minutes."]}}